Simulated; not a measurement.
{"formula": "C16H16Se4", "space_group": "P2_1/c", "property": "electric field gradients and quadrupole couplings", "method": {"name": "r²SCAN+rVV10", "program": "dft", "known_error": "In our tests on 74 crystals, 83 quadrupole couplings of various elements lay typically 10% from the measured ones, and within 25% four times in five, though small ones can be far off."}, "notes": ["The gradients are for atoms at rest. Vzz is the tensor's principal value of largest size. A coupling is the size of eQVzz/h, for the isotope's tabulated quadrupole moment Q (Stone, IAEA, INDC(NDS)-0833, 2021). A site's number counts its element's sites in the structure's order.", "Our tests had no ²H. Where water or a CH₃, NH₃ or NH₄ group turns, a measured coupling is an average, and can be far smaller.", "The remaining notes are on the crystal's structure and ground state.", "In a crystal of molecules, the gap in r²SCAN+rVV10 was typically 35 to 45% narrower than by G₀W₀ in our tests."], "caution": "Some of these results are doubtful; see the notes after them.", "structure": {"cell": {"a": 9.326, "b": 11.516, "c": 8.521, "beta": 117.64}, "sites": [["C", "4e", 0.1056, 0.1339, 0.1086], ["C", "4e", 0.1102, 0.5139, 0.8758], ["C", "4e", 0.1887, 0.5955, 0.9677], ["C", "4e", 0.2367, 0.176, 0.7493], ["C", "4e", 0.2627, 0.198, 0.2166], ["C", "4e", 0.2726, 0.6878, 0.0636], ["C", "4e", 0.3469, 0.7265, 0.6469], ["C", "4e", 0.3891, 0.1063, 0.8535], ["H", "4e", 0.0202, 0.1839, -0.0059], ["H", "4e", 0.1249, 0.0494, 0.0642], ["H", "4e", 0.166, 0.1718, 0.8223], ["H", "4e", 0.1631, 0.1332, 0.6226], ["H", "4e", 0.3358, 0.1524, 0.3414], ["H", "4e", 0.332, 0.1946, 0.1421], ["H", "4e", 0.3612, 0.0155, 0.8636], ["H", "4e", 0.4649, 0.1407, 0.986], ["Se", "4e", 0.0183, 0.6027, 0.2594], ["Se", "4e", 0.4639, 0.5991, 0.7573]], "relaxed_in": "r²SCAN+rVV10", "starting_structure": "a measured one from the Crystallography Open Database"}, "values": {"sites": {"C1": {"Vzz_1e21_V_per_m2": 3.39, "asymmetry": 0.18}, "C2": {"Vzz_1e21_V_per_m2": -1.38, "asymmetry": 0.34}, "C3": {"Vzz_1e21_V_per_m2": 1.61, "asymmetry": 0.73}, "C4": {"Vzz_1e21_V_per_m2": 0.81, "asymmetry": 0.92}, "C5": {"Vzz_1e21_V_per_m2": 0.74, "asymmetry": 0.81}, "C6": {"Vzz_1e21_V_per_m2": 1.59, "asymmetry": 0.73}, "C7": {"Vzz_1e21_V_per_m2": -1.26, "asymmetry": 0.13}, "C8": {"Vzz_1e21_V_per_m2": 3.38, "asymmetry": 0.07}, "H1": {"Vzz_1e21_V_per_m2": 2.68, "asymmetry": 0.03, "Vzz_axis": "towards a neighbouring C", "isotope": "2H", "quadrupole_coupling_size_MHz": 0.185, "highest_NQR_line_MHz": 0.14}, "H2": {"Vzz_1e21_V_per_m2": 2.74, "asymmetry": 0.04, "Vzz_axis": "towards a neighbouring C", "isotope": "2H", "quadrupole_coupling_size_MHz": 0.19, "highest_NQR_line_MHz": 0.144}, "H3": {"Vzz_1e21_V_per_m2": 2.69, "asymmetry": 0.03, "Vzz_axis": "towards a neighbouring C", "isotope": "2H", "quadrupole_coupling_size_MHz": 0.186, "highest_NQR_line_MHz": 0.141}, "H4": {"Vzz_1e21_V_per_m2": 2.72, "asymmetry": 0.04, "Vzz_axis": "towards a neighbouring C", "isotope": "2H", "quadrupole_coupling_size_MHz": 0.188, "highest_NQR_line_MHz": 0.143}, "H5": {"Vzz_1e21_V_per_m2": 2.67, "asymmetry": 0.03, "Vzz_axis": "towards a neighbouring C", "isotope": "2H", "quadrupole_coupling_size_MHz": 0.185, "highest_NQR_line_MHz": 0.14}, "H6": {"Vzz_1e21_V_per_m2": 2.71, "asymmetry": 0.03, "Vzz_axis": "towards a neighbouring C", "isotope": "2H", "quadrupole_coupling_size_MHz": 0.188, "highest_NQR_line_MHz": 0.142}, "H7": {"Vzz_1e21_V_per_m2": 2.76, "asymmetry": 0.03, "Vzz_axis": "towards a neighbouring C", "isotope": "2H", "quadrupole_coupling_size_MHz": 0.19, "highest_NQR_line_MHz": 0.144}, "H8": {"Vzz_1e21_V_per_m2": 2.74, "asymmetry": 0.03, "Vzz_axis": "towards a neighbouring C", "isotope": "2H", "quadrupole_coupling_size_MHz": 0.189, "highest_NQR_line_MHz": 0.143}, "Se1": {"Vzz_1e21_V_per_m2": -56.7, "asymmetry": 0.69}, "Se2": {"Vzz_1e21_V_per_m2": -56.9, "asymmetry": 0.68}}}, "ground_state": {"method": "r²SCAN+rVV10", "program": "dft", "energy_above_hull_meV_per_atom": 373, "magnetic_order": "none"}, "notes_on_the_results": {"notes": ["Where the asymmetry is near 1, Vzz's sign and axis say little."]}, "run_times": {"this_property": ["r²SCAN+rVV10 single point with electric field gradients (72 atoms, 48 k-points): 17 s on 16 vCPUs (AMD EPYC)."]}}